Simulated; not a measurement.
{"formula": "Mg3PtO2(BO3)2", "space_group": "C2/m", "property": "surface energy and band edges", "of": {"face": "(1 1 1)", "termination": "O, with half a plane of Mg2B2 at 0.68 Å, 2 O at 0.96 Å, O at 1.19 Å and MgPt at 2.01 Å beneath it as cut"}, "method": {"name": "r²SCAN on a slab, with HSE06 for the band edges that are marked so", "program": "dft", "known_error": "In our tests on ten faces, ionisation energies were on average 0.4 eV off in HSE06 and 0.8 in r²SCAN, and up to 1.1 and 1.7 too low (MgO), and seven faces' affinities 0.3 and 0.4 eV off on average, and up to 0.9 and 1.2; the surface energy is untested."}, "notes": ["The band edges are the crystal's own, and leave out the face's states in the gap.", "The cut isn't flat, but goes round some atoms.", "The cut breaks 15.5 Mg–O (2.04 to 2.16 Å) and 3.9 Pt–O (2.03 Å) bonds per nm², for the two new faces together.", "The slab is bare and stoichiometric. A learned potential (PET-OMat) chose its cut and starting positions, from which r²SCAN relaxed it, with its middle held. A reconstruction may have been missed.", "The values leave out spin–orbit coupling.", "The remaining notes are on the crystal's structure and ground state.", "In our tests on compounds of Rh, Ir, Pd, Pt or Au with oxygen or a halogen, the gap in r²SCAN was typically 30 to 50% narrower than HSE06's, which may itself be too wide."], "values": {"surface_energy_J_per_m2": 1.4, "ionisation_energy_eV": 6.89, "electron_affinity_eV": 4.11, "ionisation_energy_hse06_eV": 7.81, "electron_affinity_hse06_eV": 3.72, "gap_at_face_eV": 1.12, "filled_surface_states_above_valence_top_eV": 0.47, "empty_surface_states_below_conduction_bottom_eV": 1.19, "tensile_surface_stress_averaged_over_directions_N_per_m": 0.1, "outer_atoms_move_out_from_slab_middle_A": {"O": -0.4}}, "structure": {"cell": {"a": 16.818, "b": 3.118, "c": 5.214, "beta": 90.37}, "sites": [["Mg", "2a", 0, 0, 0], ["Mg", "4i", 0.185, 0, 0.3338], ["Pt", "2d", 0, 0.5, 0.5], ["B", "4i", 0.3503, 0, 0.1572], ["O", "4i", 0.0589, 0, 0.342], ["O", "4i", 0.3088, 0, 0.38], ["O", "4i", 0.3223, 0, 0.9164], ["O", "4i", 0.4363, 0, 0.1704]], "relaxed_in": "r²SCAN", "starting_structure": "a calculated one from the Open Quantum Materials Database", "slab": {"atoms": 84, "thickness_A": 15.8, "surface_cell": {"a": 6.08, "b": 8.55, "gamma": 84.9}}}, "ground_state": {"method": "r²SCAN", "program": "dft", "energy_above_hull_meV_per_atom": 0, "magnetic_order": "none"}, "run_times": {"this_property": ["The learned potential PET-OMat, first guess at the structure, which DFT may not use (14 atoms): 10 s on 4 vCPUs (Intel Xeon).", "The learned potential PET-OMat, screening and relaxations of candidate slabs, 3 runs (at most 128 atoms): from 1.9 min (1 face) to 15 min (14 faces) on 16 vCPUs (AMD EPYC), summing to 21 min.", "r²SCAN relaxation in a fixed cell, 6 runs (cell with vacuum): from 9 s (42 atoms, 24 k-points, 2 steps) to 37 s (84 atoms, 6 k-points, 6 steps) on 16 vCPUs, summing to 2.5 min.", "r²SCAN single point, 6 runs: from 7 s (28 atoms, 12 k-points, cell with vacuum) to 57 s (28 atoms, 28 k-points, cell with vacuum) on 4 vCPUs, summing to 2.5 min.", "r²SCAN single point, 7 runs (cell with vacuum): from 7 s (56 atoms, 4 k-points) to 39 s (84 atoms, 20 k-points) on 16 vCPUs, summing to 2.7 min.", "r²SCAN single point with band energies, 3 runs (cell with vacuum): from 22 s (42 atoms, 28 k-points, bands at 37 k-points) to 88 s (84 atoms, 20 k-points, bands at 20 k-points) on 16 vCPUs (Intel Xeon), summing to 3.0 min.", "r²SCAN single point with band energies, 2 runs (14 atoms, bands at 1 k-point): 13 s (64 k-points) and 15 s (100 k-points) on 4 vCPUs (Intel Xeon).", "HSE06 single point with band energies (14 atoms, 100 k-points, bands at 6 k-points): 30 s on 16 vCPUs (Intel Xeon).", "HSE06 single point, 3 runs (cell with vacuum): from 30 s (28 atoms, 12 k-points) to 3.0 min (56 atoms, 6 k-points) on 16 vCPUs (Intel Xeon), summing to 4.4 min.", "Together these used 9.3 vCPU-hours.", "These runs were for 3 cuts of its faces together."]}}